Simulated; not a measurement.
{"material": "amorphous SiO₂/largely crystalline HfO₂ with an oxide layer of 75% V and 25% Mg", "family": "dipole layers between amorphous silica and largely crystalline hafnia", "design": {"dopant": "Mg", "codopant": "V", "share": 75}, "added_cations_1e14_per_cm2": {"Mg": 1.81, "V": 5.44}, "method": "Learned potentials made this structure. NEP89 quenched the two films, and PET-MAD relaxed them, and then, with every mass set to 25 u, melted the middle of the stack at 5000 K, held it at 3200 K for 4.5 ps, cooled it to 1400 K in 9 ps and then to 100 K, and relaxed it. r²SCAN at 500 eV (PAW, Γ point, dipole correction) then relaxed it for up to 12 steps, towards 0.12 eV/Å. Atoms tagged 0 stayed where the potentials put them, and those tagged 2 moved as one body. The undoped stacks' and crystalline oxides' values were calculated beforehand in the DFT code, with the same PAW files. A threshold shift is the vacuum step of a blank, which is the same stack with a layer of HfO₂, less this stack's.", "check_against_measurements": "This method missed its check: for six elements, differences between mean shifts were 0.32 V off, where 0.25 was allowed and predicting no change gives 0.44. That supports a large change's direction, and not its size. The other quantities are unchecked. No measured shift was compared for V.", "limits": "There is no silicon channel, gate metal or fixed charge, and the layer was put at the interface by hand. The potentials have no explicit long-range electrostatics. PET-MAD's energies favour large dipoles more than r²SCAN's do, so it probably exaggerates differences between layers. The slab's free faces can set its gap. The melt's height is fixed by an assumed volume for each oxide, which the added thickness mostly repeats.", "note": "This is one small glass. Its step scatters from glass to glass by 0.6 to 1.2 V, depending on the layer, so only the mean of many is a prediction. A state's shares are as the DFT code divides it among the atoms, and another division would give other shares.", "zero_of_the_shifts": "The blank only adds HfO₂ to HfO₂, which should shift nothing, yet its vacuum step lies 0.26 ± 0.05 V from that of the stack with no layer, for an unknown cause. So the zero of these shifts is unsure by about that much, and those from the blank were mostly more negative than the measured ones. This layer's mean shift is negative from the blank and positive from the stack with no layer, so the calculation doesn't show which way it moves a threshold.", "threshold_shift_of_all_cells_V": {"mean": -0.154, "standard_error": 0.07, "cells": 122, "mean_from_the_stack_with_no_layer": 0.121}, "r2SCAN": {"vacuum_step_hafnia_less_silica_eV": -1.126, "slab_gap_eV": 2.035, "highest_filled_state_shares": {"Si": 0.0, "O": 0.95, "Hf": 0.05, "V": 0.0, "Mg": 0.0}, "lowest_empty_state_shares": {"Si": 0.0, "O": 0.22, "Hf": 0.02, "V": 0.75, "Mg": 0.01}, "threshold_shift_V": -0.115, "largest_force_left_eV_per_angstrom": 0.15, "dopants": {"Mg": {"effective_coordination_number": 4.82, "oxygen_bond_angstrom": 2.022, "share_of_its_oxygens_on_Si": 0.0, "share_of_its_oxygens_on_Hf": 0.5}, "V": {"effective_coordination_number": 3.83, "oxygen_bond_angstrom": 1.709, "share_of_its_oxygens_on_Si": 0.35, "share_of_its_oxygens_on_Hf": 0.35}}, "Si_O_Si_bridges": 44, "oxygens_on_one_Si": 8, "O_O_bonds": 0}, "structure_from_the_learned_potentials": {"cell_angstrom": [10.5, 10.5, 29.0], "elements": "Si Si O O O O Si Si O Si Si Si O O Si O O O O O Si Si Si O Si Si O O Si Si O Si O O O O O Si Si O O O O O O O O O O O Si O Si O O O Si O O O Si O O O O O O O O Si Si O O O O O Hf Hf Hf O O O Hf O O O O O Hf O Hf O Hf O O O O Hf O O Hf O Hf Hf Hf O O Hf Hf O Hf O O O O O Hf O O O O O Hf Hf Hf O Hf O Hf O O O O O O Hf O O O O O Hf O Hf O O V O Mg Mg O O O V O V O O V O V O O O O O O V O", "tags": "1110111010001000001010101001111100010000111001100100101001011110011001011121111112121222212121211222122211121122221211122121211222111122222211211111111111111111111111111", "positions_angstrom": [[1.756, 0.263, 12.306], [8.028, 1.183, 9.068], [1.784, 5.671, 9.411], [2.651, 1.291, 7.103], [4.144, 9.029, 12.918], [8.084, 10.145, 11.784], [4.815, 7.914, 11.948], [8.625, 1.405, 5.994], [9.014, 7.886, 12.431], [2.862, 2.906, 7.034], [1.826, 6.92, 8.386], [10.411, 3.842, 5.944], [4.728, 6.348, 12.377], [6.499, 3.457, 7.267], [7.624, 4.631, 7.311], [4.256, 3.054, 6.112], [7.015, 5.874, 6.487], [8.949, 10.359, 5.571], [6.382, 8.245, 12.137], [7.37, 8.236, 5.445], [9.168, 0.836, 11.704], [3.783, 0.12, 7.141], [2.78, 4.471, 9.792], [3.461, 9.398, 6.109], [7.835, 8.576, 11.561], [7.291, 8.768, 8.652], [8.755, 1.414, 7.637], [7.723, 4.405, 13.783], [8.863, 3.556, 12.925], [7.669, 4.043, 10.241], [0.197, 0.64, 12.139], [4.983, 4.947, 11.577], [2.096, 7.242, 5.24], [6.136, 8.044, 7.761], [7.091, 1.838, 5.507], [2.292, 3.93, 13.836], [9.135, 4.276, 6.856], [0.604, 6.722, 5.728], [6.324, 7.329, 6.298], [3.176, 3.6, 8.492], [2.637, 1.585, 12.663], [1.707, 9.722, 13.542], [7.298, 2.515, 9.715], [7.843, 4.937, 8.875], [9.776, 2.42, 5.362], [7.756, 8.072, 10.027], [1.753, 8.3, 9.24], [1.421, 3.504, 6.527], [3.222, 7.095, 7.563], [8.906, 4.09, 11.345], [3.409, 7.758, 6.085], [8.639, 8.682, 7.692], [9.123, 8.134, 14.048], [4.869, 7.239, 5.576], [4.143, 8.217, 10.502], [10.0, 7.893, 5.462], [8.78, 8.806, 6.044], [2.368, 10.167, 10.926], [7.026, 10.352, 8.899], [6.502, 4.684, 11.159], [2.852, 3.186, 12.513], [4.411, 3.673, 12.406], [2.191, 3.639, 11.067], [5.224, 0.85, 6.916], [3.758, 9.966, 8.602], [10.151, 3.598, 13.905], [4.189, 5.125, 10.193], [0.204, 5.249, 5.107], [0.657, 6.54, 7.345], [3.006, 9.185, 9.816], [5.748, 2.313, 6.395], [9.27, 1.028, 10.094], [3.675, 3.318, 17.946], [6.122, 2.368, 20.146], [7.826, 2.275, 23.888], [4.697, 2.908, 15.641], [7.445, 5.748, 18.549], [4.683, 3.93, 19.774], [4.627, 7.507, 19.665], [0.784, 7.497, 18.219], [3.539, 9.284, 19.888], [2.577, 5.78, 23.881], [9.983, 7.476, 19.788], [10.268, 2.278, 23.83], [8.819, 9.169, 20.088], [7.828, 5.774, 23.883], [2.57, 9.279, 23.885], [10.222, 7.531, 21.874], [8.973, 7.527, 23.46], [5.674, 5.522, 15.581], [6.386, 9.275, 22.36], [8.373, 0.413, 18.44], [8.974, 0.524, 23.462], [8.823, 2.227, 20.05], [7.499, 4.022, 22.071], [5.436, 8.292, 15.193], [5.777, 0.859, 18.1], [3.72, 0.526, 23.46], [4.972, 0.525, 21.876], [7.501, 0.523, 22.074], [1.916, 2.204, 18.467], [4.973, 7.524, 21.874], [3.72, 7.528, 23.458], [3.723, 4.027, 23.462], [9.884, 0.462, 19.833], [6.054, 9.291, 20.121], [8.472, 3.937, 18.36], [1.137, 5.78, 22.354], [7.39, 9.116, 18.579], [6.081, 5.696, 20.173], [6.386, 5.774, 22.359], [7.5, 7.526, 22.072], [4.972, 4.025, 21.877], [10.224, 0.526, 21.875], [0.82, 2.267, 20.226], [10.269, 5.779, 23.828], [1.956, 5.864, 18.237], [3.541, 5.66, 19.583], [3.299, 7.675, 17.991], [2.25, 7.53, 22.066], [2.252, 0.529, 22.069], [3.199, 0.55, 18.088], [6.386, 2.272, 22.36], [7.437, 2.173, 18.496], [1.134, 9.28, 22.355], [7.274, 9.546, 16.54], [4.598, 0.549, 19.742], [10.264, 9.28, 23.83], [1.137, 2.278, 22.357], [2.575, 2.279, 23.886], [8.104, 5.382, 16.43], [5.953, 4.157, 17.998], [8.834, 5.747, 20.043], [5.975, 7.411, 18.172], [5.011, 9.275, 23.828], [8.974, 4.023, 23.458], [5.017, 2.275, 23.834], [5.019, 5.779, 23.834], [7.822, 9.275, 23.893], [2.251, 4.028, 22.071], [0.881, 5.831, 20.194], [9.966, 3.992, 19.801], [10.223, 4.024, 21.872], [1.988, 9.311, 18.42], [0.97, 4.056, 18.401], [1.411, 9.394, 16.378], [1.03, 3.78, 15.1], [0.855, 9.242, 20.178], [4.426, 1.188, 16.663], [4.319, 7.154, 16.298], [8.948, 9.718, 14.457], [8.514, 1.979, 12.665], [0.919, 5.145, 15.978], [1.525, 8.619, 14.909], [7.886, 1.611, 16.175], [4.945, 9.616, 14.384], [3.409, 5.403, 16.686], [0.694, 0.549, 18.323], [4.654, 4.184, 16.671], [2.773, 7.578, 15.025], [7.702, 0.149, 15.387], [0.052, 7.647, 14.586], [3.855, 10.417, 15.329], [1.442, 2.573, 16.224], [6.316, 0.27, 14.306], [8.524, 7.474, 18.257], [3.475, 2.249, 20.07], [7.321, 5.607, 15.033], [7.886, 7.196, 14.58]]}, "structure_after_r2SCAN": {"cell_angstrom": [10.5, 10.5, 29.0], "elements": "Si Si O O O O Si Si O Si Si Si O O Si O O O O O Si Si Si O Si Si O O Si Si O Si O O O O O Si Si O O O O O O O O O O O Si O Si O O O Si O O O Si O O O O O O O O Si Si O O O O O Hf Hf Hf O O O Hf O O O O O Hf O Hf O Hf O O O O Hf O O Hf O Hf Hf Hf O O Hf Hf O Hf O O O O O Hf O O O O O Hf Hf Hf O Hf O Hf O O O O O O Hf O O O O O Hf O Hf O O V O Mg Mg O O O V O V O O V O V O O O O O O V O", "tags": "1110111010001000001010101001111100010000111001100100101001011110011001011121111112121222212121211222122211121122221211122121211222111122222211211111111111111111111111111", "positions_angstrom": [[1.804, 0.133, 12.338], [8.037, 1.157, 9.06], [1.776, 5.664, 9.409], [2.651, 1.291, 7.103], [4.119, 8.82, 12.914], [8.218, 9.961, 11.8], [4.83, 7.788, 11.895], [8.625, 1.405, 5.994], [8.942, 7.57, 12.349], [2.862, 2.906, 7.034], [1.826, 6.92, 8.386], [10.411, 3.842, 5.944], [4.769, 6.237, 12.37], [6.499, 3.457, 7.267], [7.624, 4.631, 7.311], [4.256, 3.054, 6.112], [7.015, 5.874, 6.487], [8.949, 10.359, 5.571], [6.375, 8.185, 12.11], [7.37, 8.236, 5.445], [9.238, 0.695, 11.67], [3.783, 0.12, 7.141], [2.751, 4.446, 9.79], [3.461, 9.398, 6.109], [7.845, 8.43, 11.537], [7.291, 8.768, 8.652], [8.755, 1.414, 7.637], [7.583, 4.113, 13.652], [8.836, 3.439, 12.804], [7.652, 3.997, 10.192], [0.258, 0.502, 12.093], [4.977, 4.844, 11.553], [2.096, 7.242, 5.24], [6.136, 8.044, 7.761], [7.091, 1.838, 5.507], [2.286, 3.93, 13.718], [9.135, 4.276, 6.856], [0.604, 6.722, 5.728], [6.324, 7.329, 6.298], [3.176, 3.6, 8.492], [2.625, 1.497, 12.702], [1.708, 9.512, 13.511], [7.29, 2.476, 9.677], [7.843, 4.937, 8.875], [9.776, 2.42, 5.362], [7.728, 8.008, 9.989], [1.762, 8.294, 9.247], [1.421, 3.504, 6.527], [3.222, 7.095, 7.563], [8.896, 4.006, 11.263], [3.409, 7.758, 6.085], [8.639, 8.682, 7.692], [9.143, 7.729, 13.959], [4.869, 7.239, 5.576], [4.181, 8.132, 10.448], [10.0, 7.893, 5.462], [8.78, 8.806, 6.044], [2.471, 10.102, 10.958], [7.026, 10.352, 8.899], [6.486, 4.609, 11.111], [2.85, 3.084, 12.46], [4.417, 3.542, 12.341], [2.18, 3.543, 11.023], [5.224, 0.85, 6.916], [3.758, 9.966, 8.602], [10.102, 3.751, 13.733], [4.154, 5.097, 10.204], [0.204, 5.249, 5.107], [0.657, 6.54, 7.345], [3.048, 9.141, 9.809], [5.748, 2.313, 6.395], [9.275, 0.946, 10.073], [3.802, 2.487, 17.768], [6.15, 1.666, 20.043], [7.816, 1.559, 23.793], [4.846, 2.358, 15.456], [7.478, 5.074, 18.469], [4.734, 3.228, 19.666], [4.61, 6.729, 19.54], [0.785, 6.878, 18.148], [3.563, 8.515, 19.78], [2.566, 5.063, 23.787], [9.981, 6.794, 19.697], [10.257, 1.562, 23.736], [8.819, 8.479, 20.012], [7.818, 5.057, 23.788], [2.559, 8.562, 23.791], [10.211, 6.814, 21.78], [8.962, 6.811, 23.366], [5.661, 5.063, 15.548], [6.375, 8.558, 22.266], [8.438, -0.279, 18.36], [8.963, -0.192, 23.368], [8.871, 1.548, 19.945], [7.488, 3.305, 21.977], [5.293, 7.89, 15.25], [5.851, 0.131, 18.032], [3.709, -0.19, 23.366], [4.961, -0.191, 21.782], [7.491, -0.194, 21.98], [2.03, 1.489, 18.565], [4.962, 6.808, 21.779], [3.709, 6.812, 23.363], [3.712, 3.311, 23.368], [9.918, -0.239, 19.74], [6.076, 8.64, 20.049], [8.533, 3.276, 18.244], [1.126, 5.064, 22.26], [7.404, 8.447, 18.503], [6.078, 4.969, 20.084], [6.376, 5.058, 22.265], [7.49, 6.81, 21.978], [4.961, 3.309, 21.783], [10.213, -0.19, 21.78], [0.835, 1.56, 20.188], [10.258, 5.063, 23.733], [1.885, 5.192, 18.019], [3.562, 4.9, 19.377], [3.293, 6.945, 17.82], [2.239, 6.814, 21.972], [2.241, -0.187, 21.975], [3.266, -0.161, 18.06], [6.375, 1.556, 22.266], [7.51, 1.495, 18.41], [1.123, 8.563, 22.261], [7.369, 8.928, 16.456], [4.666, -0.21, 19.663], [10.254, 8.563, 23.736], [1.126, 1.562, 22.263], [2.564, 1.562, 23.792], [8.115, 4.802, 16.312], [5.999, 3.52, 17.882], [8.838, 5.054, 19.964], [6.022, 6.741, 18.147], [5.0, 8.558, 23.734], [8.963, 3.307, 23.364], [5.006, 1.558, 23.74], [5.008, 5.062, 23.739], [7.811, 8.559, 23.799], [2.24, 3.312, 21.977], [0.869, 5.108, 20.038], [10.012, 3.313, 19.685], [10.212, 3.308, 21.778], [2.021, 8.606, 18.339], [1.069, 3.268, 18.293], [1.498, 8.765, 16.278], [0.972, 3.724, 14.91], [0.865, 8.559, 20.097], [4.465, 0.73, 16.72], [4.174, 6.493, 16.032], [9.038, 9.301, 14.426], [8.593, 1.847, 12.613], [0.913, 4.905, 16.142], [1.566, 8.2, 14.719], [7.929, 1.072, 16.231], [4.913, 9.253, 14.425], [3.396, 4.655, 16.511], [0.773, -0.111, 18.256], [4.729, 3.571, 16.534], [2.777, 7.101, 14.7], [7.767, -0.376, 15.397], [0.114, 7.222, 14.354], [3.824, 10.113, 15.299], [1.172, 2.298, 15.62], [6.373, -0.221, 14.348], [8.546, 6.799, 18.166], [3.518, 1.547, 20.032], [7.301, 5.223, 14.982], [7.936, 6.81, 14.583]]}, "run_times": ["melt and quench of 2 cells with the learned potential PET-MAD, 64 runs (169 atoms): 4,422 to 5,879 s each on 4 vCPUs (AMD EPYC).", "r²SCAN relaxation, 128 runs (169 atoms): 109 to 1,428 s each on 16 vCPUs (AMD EPYC, Intel Xeon).", "HSE06 single point, 4 runs (169 atoms): 686 to 1,022 s each on 16 vCPUs (AMD EPYC)."]}